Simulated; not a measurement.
{"material": "amorphous Tm₀.₉Ba₀.₁O₁.₄₅ on 4H-SiC", "family": "amorphous insulators on GaN and silicon carbide", "design": {"channel": "4H-SiC", "host": "Tm", "guest": "Ba", "share": 0.1, "nitrogen": 0}, "what": "one periodic stack of amorphous Tm₀.₉Ba₀.₁O₁.₄₅ and 4H-SiC(0001), with two interfaces", "formula": "Ba4Tm34C120H24O67Si120", "method": "Quenched from the melt with the learned potential PET-MAD, and partly relaxed in r²SCAN (our DFT code) with the channel's inner planes held. The barriers use this stack's line-up, HSE06 edges for the channel, and dielectric-dependent PBE0 edges for the vibrating glass. The channel is two mirrored halves, whose backs are capped with hydrogen and face each other across a gap.", "check_against_measurements": {"summary": "Barriers for holes were compared with 18 photoemission values from three groups, mostly of simple oxides on GaN. A change of insulator within one group's values was 0.63 eV off, against 1.03 eV for predicting no change, but among the metal oxides alone it was hardly better than predicting no change. Barriers for electrons failed the same check (1.6 eV off, no better than no change), and oxynitrides, the interface's own dipole and the other properties are unchecked.", "properties": {"barrier for holes": {"bar": "missed, with an error in a change of 0.63 eV, where 0.5 was allowed and predicting no change gives 1.03", "least_change_taken_as_resolved": "0.65 eV"}}, "failed": {"barrier for electrons": "an error in a change of 1.63 eV, against a bar of 0.50 and 1.60 for predicting no change"}}, "known_limit": "Against 12 measured cases on GaN and SiC, ten of this method's conduction edges were within about 0.8 eV, as often high as low. MgO's was about 3 eV too low, and that of an oxide of Al and Ti 1.5 eV too high. So a change in the barrier for electrons between insulators was no better than predicting none. Where our DFT code holds a lanthanide's 4f shell in the core, it uses pslibrary's PAW files with an added f projector. That projector was set by agreement with VASP, so a repeat in VASP isn't wholly independent.", "caveats": ["The learned potential treated Tm as Lu. DFT has Tm with its 4f shell in the core, so the edges leave out any 4f levels.", "By our own rule, a cell is partly crystallised if its cations' strongest Bragg peak is over half a perfect crystal's. Glassy ones have 0.15 to 0.4 of it, and some lie between.", "The hybrid's gaps of these glasses can miss those of real films by about 2 eV either way. Silica's is 9.9 eV against a measured 8.9 (Afanas'ev and Stesmans, 2000), and MgO's barriers on GaN are 2.3 eV for holes and 0.1 for electrons, against a measured 1.2 and 2.8 (Supardan and colleagues, 2019)."], "quench_ps": 13.8, "partly_crystallised": false, "strongest_bragg_peak_of_the_cations": 0.415, "barriers_ev": {"electrons": 0.026, "holes": 2.411}, "r2scan_gap_at_one_k_point_ev": 2.692, "largest_force_left_ev_angstrom": 0.039, "structure_from_learned_potential": {"lattice_angstrom": [[9.228, 5.328, 0.0], [-9.228, 5.328, 0.0], [0.0, 0.0, 44.778]], "sites_fractional": [["Si", 0.0025, 0.4985, 0.6132], ["Si", 0.1721, 0.8383, 0.6128], ["Si", 0.002, 0.0013, 0.6111], ["Si", 0.1688, 0.3305, 0.6131], ["Si", 0.3345, 0.6695, 0.6136], ["Si", 0.338, 0.1676, 0.6111], ["Si", 0.5019, 0.4977, 0.6127], ["Si", 0.6658, 0.8286, 0.6122], ["Si", 0.5081, 0.0056, 0.6115], ["Si", 0.6679, 0.3329, 0.6113], ["Si", 0.8387, 0.667, 0.6115], ["Si", 0.836, 0.1694, 0.6107], ["C", 0.1681, 0.6683, 0.5993], ["C", 0.3381, 0.0015, 0.5978], ["C", 0.1698, 0.1664, 0.5978], ["C", 0.3354, 0.5016, 0.5996], ["C", 0.5015, 0.8332, 0.5987], ["C", 0.5017, 0.3339, 0.5975], ["C", 0.6685, 0.6646, 0.5982], ["C", 0.8328, 0.9983, 0.5984], ["C", 0.6708, 0.1693, 0.5967], ["C", 0.8368, 0.4993, 0.5982], ["C", 0.0044, 0.8355, 0.5981], ["C", 0.0045, 0.3343, 0.598], ["Si", 0.1668, 0.6668, 0.5564], ["Si", 0.3339, 0.0001, 0.5557], ["Si", 0.1672, 0.1668, 0.5557], ["Si", 0.3335, 0.5005, 0.5565], ["Si", 0.4999, 0.8329, 0.556], ["Si", 0.5002, 0.3336, 0.5556], ["Si", 0.6666, 0.6661, 0.5559], ["Si", 0.8329, 0.9994, 0.5558], ["Si", 0.6672, 0.1672, 0.5552], ["Si", 0.8341, 0.4997, 0.5559], ["Si", 0.001, 0.8337, 0.5558], ["Si", 0.001, 0.3339, 0.5559], ["C", 0.1667, 0.5, 0.5418], ["C", 0.3333, 0.8333, 0.5418], ["C", 0.1667, 1.0, 0.5418], ["C", 0.3333, 0.3333, 0.5418], ["C", 0.5, 0.6667, 0.5418], ["C", 0.5, 0.1667, 0.5418], ["C", 0.6667, 0.5, 0.5418], ["C", 0.8333, 0.8333, 0.5418], ["C", 0.6667, 1.0, 0.5418], ["C", 0.8333, 0.3333, 0.5418], ["C", 0.0, 0.6667, 0.5418], ["C", 0.0, 0.1667, 0.5418], ["Si", 0.1667, 0.5, 0.4995], ["Si", 0.3333, 0.8333, 0.4995], ["Si", 0.1667, 1.0, 0.4995], ["Si", 0.3333, 0.3333, 0.4995], ["Si", 0.5, 0.6667, 0.4995], ["Si", 0.5, 0.1667, 0.4995], ["Si", 0.6667, 0.5, 0.4995], ["Si", 0.8333, 0.8333, 0.4995], ["Si", 0.6667, 1.0, 0.4995], ["Si", 0.8333, 0.3333, 0.4995], ["Si", 0.0, 0.6667, 0.4995], ["Si", 0.0, 0.1667, 0.4995], ["C", 0.1667, 0.6667, 0.4855], ["C", 0.3333, 0.0, 0.4855], ["C", 0.1667, 0.1667, 0.4855], ["C", 0.3333, 0.5, 0.4855], ["C", 0.5, 0.8333, 0.4855], ["C", 0.5, 0.3333, 0.4855], ["C", 0.6667, 0.6667, 0.4855], ["C", 0.8333, 0.0, 0.4855], ["C", 0.6667, 0.1667, 0.4855], ["C", 0.8333, 0.5, 0.4855], ["C", 0.0, 0.8333, 0.4855], ["C", 0.0, 0.3333, 0.4855], ["Si", 0.1667, 0.6667, 0.4433], ["Si", 0.3333, 0.0, 0.4433], ["Si", 0.1667, 0.1667, 0.4433], ["Si", 0.3333, 0.5, 0.4433], ["Si", 0.5, 0.8333, 0.4433], ["Si", 0.5, 0.3333, 0.4433], ["Si", 0.6667, 0.6667, 0.4433], ["Si", 0.8333, 0.0, 0.4433], ["Si", 0.6667, 0.1667, 0.4433], ["Si", 0.8333, 0.5, 0.4433], ["Si", 0.0, 0.8333, 0.4433], ["Si", 0.0, 0.3333, 0.4433], ["C", 1.0, 0.5, 0.4294], ["C", 0.1667, 0.8333, 0.4294], ["C", 0.0, 0.0, 0.4294], ["C", 0.1667, 0.3333, 0.4294], ["C", 0.3333, 0.6667, 0.4294], ["C", 0.3333, 0.1667, 0.4294], ["C", 0.5, 0.5, 0.4294], ["C", 0.6667, 0.8333, 0.4294], ["C", 0.5, 1.0, 0.4294], ["C", 0.6667, 0.3333, 0.4294], ["C", 0.8333, 0.6667, 0.4294], ["C", 0.8333, 0.1667, 0.4294], ["Si", 1.0, 0.5, 0.3871], ["Si", 0.1667, 0.8333, 0.3871], ["Si", 0.0, 0.0, 0.3871], ["Si", 0.1667, 0.3333, 0.3871], ["Si", 0.3333, 0.6667, 0.3871], ["Si", 0.3333, 0.1667, 0.3871], ["Si", 0.5, 0.5, 0.3871], ["Si", 0.6667, 0.8333, 0.3871], ["Si", 0.5, 1.0, 0.3871], ["Si", 0.6667, 0.3333, 0.3871], ["Si", 0.8333, 0.6667, 0.3871], ["Si", 0.8333, 0.1667, 0.3871], ["C", 0.1667, 0.6667, 0.373], ["C", 0.3333, 0.0, 0.373], ["C", 0.1667, 0.1667, 0.373], ["C", 0.3333, 0.5, 0.373], ["C", 0.5, 0.8333, 0.373], ["C", 0.5, 0.3333, 0.373], ["C", 0.6667, 0.6667, 0.373], ["C", 0.8333, 0.0, 0.373], ["C", 0.6667, 0.1667, 0.373], ["C", 0.8333, 0.5, 0.373], ["C", 0.0, 0.8333, 0.373], ["C", 0.0, 0.3333, 0.373], ["H", 0.1667, 0.6667, 0.3491], ["H", 0.3333, 0.0, 0.3491], ["H", 0.1667, 0.1667, 0.3491], ["H", 0.3333, 0.5, 0.3491], ["H", 0.5, 0.8333, 0.3491], ["H", 0.5, 0.3333, 0.3491], ["H", 0.6667, 0.6667, 0.3491], ["H", 0.8333, 0.0, 0.3491], ["H", 0.6667, 0.1667, 0.3491], ["H", 0.8333, 0.5, 0.3491], ["H", 0.0, 0.8333, 0.3491], ["H", 0.0, 0.3333, 0.3491], ["Si", 0.0, 0.501, 0.998], ["Si", 0.1644, 0.8334, 1.0], ["Si", 0.9975, 0.997, 0.9997], ["Si", 0.1634, 0.3332, 0.0007], ["Si", 0.3322, 0.6694, 0.001], ["Si", 0.3319, 0.1668, 0.0005], ["Si", 0.4961, 0.4989, 0.0007], ["Si", 0.6646, 0.8315, 0.9991], ["Si", 0.4993, 0.0014, 0.0014], ["Si", 0.6641, 0.3355, 0.9995], ["Si", 0.8302, 0.6647, 0.0], ["Si", 0.8336, 0.1705, 0.0006], ["C", 0.1646, 0.6673, 0.0138], ["C", 0.3313, 0.9999, 0.0142], ["C", 0.1643, 0.1659, 0.0138], ["C", 0.3305, 0.5004, 0.0142], ["C", 0.5002, 0.8344, 0.0143], ["C", 0.4976, 0.3333, 0.0144], ["C", 0.6641, 0.6657, 0.0139], ["C", 0.8318, 0.0002, 0.0133], ["C", 0.6659, 0.169, 0.0141], ["C", 0.8329, 0.4995, 0.0134], ["C", 0.9975, 0.8317, 0.0141], ["C", 0.9993, 0.3354, 0.0142], ["Si", 0.1658, 0.6665, 0.0561], ["Si", 0.3328, 0.9999, 0.0564], ["Si", 0.1661, 0.1664, 0.0561], ["Si", 0.3328, 0.5, 0.0564], ["Si", 0.5003, 0.8335, 0.0564], ["Si", 0.4997, 0.3333, 0.0564], ["Si", 0.6663, 0.6666, 0.0561], ["Si", 0.833, 0.9999, 0.0559], ["Si", 0.6667, 0.1674, 0.0563], ["Si", 0.8335, 0.4998, 0.0558], ["Si", 0.9995, 0.8329, 0.0562], ["Si", 0.9999, 0.334, 0.0562], ["C", 0.1667, 0.5, 0.0702], ["C", 0.3333, 0.8333, 0.0702], ["C", 0.1667, 1.0, 0.0702], ["C", 0.3333, 0.3333, 0.0702], ["C", 0.5, 0.6667, 0.0702], ["C", 0.5, 0.1667, 0.0702], ["C", 0.6667, 0.5, 0.0702], ["C", 0.8333, 0.8333, 0.0702], ["C", 0.6667, 1.0, 0.0702], ["C", 0.8333, 0.3333, 0.0702], ["C", 0.0, 0.6667, 0.0702], ["C", 0.0, 0.1667, 0.0702], ["Si", 0.1667, 0.5, 0.1125], ["Si", 0.3333, 0.8333, 0.1125], ["Si", 0.1667, 1.0, 0.1125], ["Si", 0.3333, 0.3333, 0.1125], ["Si", 0.5, 0.6667, 0.1125], ["Si", 0.5, 0.1667, 0.1125], ["Si", 0.6667, 0.5, 0.1125], ["Si", 0.8333, 0.8333, 0.1125], ["Si", 0.6667, 1.0, 0.1125], ["Si", 0.8333, 0.3333, 0.1125], ["Si", 0.0, 0.6667, 0.1125], ["Si", 0.0, 0.1667, 0.1125], ["C", 0.1667, 0.6667, 0.1265], ["C", 0.3333, 0.0, 0.1265], ["C", 0.1667, 0.1667, 0.1265], ["C", 0.3333, 0.5, 0.1265], ["C", 0.5, 0.8333, 0.1265], ["C", 0.5, 0.3333, 0.1265], ["C", 0.6667, 0.6667, 0.1265], ["C", 0.8333, 0.0, 0.1265], ["C", 0.6667, 0.1667, 0.1265], ["C", 0.8333, 0.5, 0.1265], ["C", 0.0, 0.8333, 0.1265], ["C", 0.0, 0.3333, 0.1265], ["Si", 0.1667, 0.6667, 0.1687], ["Si", 0.3333, 0.0, 0.1687], ["Si", 0.1667, 0.1667, 0.1687], ["Si", 0.3333, 0.5, 0.1687], ["Si", 0.5, 0.8333, 0.1687], ["Si", 0.5, 0.3333, 0.1687], ["Si", 0.6667, 0.6667, 0.1687], ["Si", 0.8333, 0.0, 0.1687], ["Si", 0.6667, 0.1667, 0.1687], ["Si", 0.8333, 0.5, 0.1687], ["Si", 0.0, 0.8333, 0.1687], ["Si", 0.0, 0.3333, 0.1687], ["C", 1.0, 0.5, 0.1826], ["C", 0.1667, 0.8333, 0.1826], ["C", 0.0, 0.0, 0.1826], ["C", 0.1667, 0.3333, 0.1826], ["C", 0.3333, 0.6667, 0.1826], ["C", 0.3333, 0.1667, 0.1826], ["C", 0.5, 0.5, 0.1826], ["C", 0.6667, 0.8333, 0.1826], ["C", 0.5, 1.0, 0.1826], ["C", 0.6667, 0.3333, 0.1826], ["C", 0.8333, 0.6667, 0.1826], ["C", 0.8333, 0.1667, 0.1826], ["Si", 1.0, 0.5, 0.2249], ["Si", 0.1667, 0.8333, 0.2249], ["Si", 0.0, 0.0, 0.2249], ["Si", 0.1667, 0.3333, 0.2249], ["Si", 0.3333, 0.6667, 0.2249], ["Si", 0.3333, 0.1667, 0.2249], ["Si", 0.5, 0.5, 0.2249], ["Si", 0.6667, 0.8333, 0.2249], ["Si", 0.5, 1.0, 0.2249], ["Si", 0.6667, 0.3333, 0.2249], ["Si", 0.8333, 0.6667, 0.2249], ["Si", 0.8333, 0.1667, 0.2249], ["C", 0.1667, 0.6667, 0.239], ["C", 0.3333, 0.0, 0.239], ["C", 0.1667, 0.1667, 0.239], ["C", 0.3333, 0.5, 0.239], ["C", 0.5, 0.8333, 0.239], ["C", 0.5, 0.3333, 0.239], ["C", 0.6667, 0.6667, 0.239], ["C", 0.8333, 0.0, 0.239], ["C", 0.6667, 0.1667, 0.239], ["C", 0.8333, 0.5, 0.239], ["C", 0.0, 0.8333, 0.239], ["C", 0.0, 0.3333, 0.239], ["H", 0.1667, 0.6667, 0.2629], ["H", 0.3333, 0.0, 0.2629], ["H", 0.1667, 0.1667, 0.2629], ["H", 0.3333, 0.5, 0.2629], ["H", 0.5, 0.8333, 0.2629], ["H", 0.5, 0.3333, 0.2629], ["H", 0.6667, 0.6667, 0.2629], ["H", 0.8333, 0.0, 0.2629], ["H", 0.6667, 0.1667, 0.2629], ["H", 0.8333, 0.5, 0.2629], ["H", 0.0, 0.8333, 0.2629], ["H", 0.0, 0.3333, 0.2629], ["O", 0.6072, 0.0836, 0.8107], ["Tm", 0.9602, 0.2581, 0.741], ["O", 0.371, 0.7447, 0.8427], ["O", 0.6498, 0.3543, 0.9025], ["O", 0.3429, 0.1687, 0.6483], ["O", 0.3311, 0.18, 0.9023], ["O", 0.6789, 0.402, 0.8315], ["Tm", 0.669, 0.5848, 0.8089], ["O", 0.5227, 0.0164, 0.6476], ["O", 0.0298, 0.984, 0.9038], ["O", 0.2787, 0.2075, 0.7103], ["O", 0.9191, 0.1468, 0.8272], ["O", 0.3278, 0.6777, 0.6513], ["O", 0.4839, 0.7791, 0.7849], ["Tm", 0.3905, 0.8753, 0.6779], ["Tm", 0.5156, 0.7213, 0.8739], ["Tm", 0.9869, 0.8036, 0.9317], ["Tm", 0.3335, 0.5147, 0.9352], ["Tm", 0.0112, 0.7672, 0.7957], ["O", 0.1936, 0.4543, 0.8446], ["O", 0.4876, 0.4958, 0.964], ["O", 0.504, 0.0, 0.91], ["Tm", 0.2117, 0.9998, 0.8744], ["O", 0.0031, 0.0094, 0.6481], ["O", 0.2439, 0.9174, 0.7076], ["Ba", 0.9238, 0.3899, 0.8081], ["O", 0.1364, 0.1293, 0.8536], ["Tm", 0.3618, 0.4109, 0.7425], ["O", 0.1586, 0.8037, 0.8998], ["O", 0.8237, 0.6617, 0.9635], ["O", 0.6509, 0.3395, 0.9631], ["O", 0.5068, 0.545, 0.7773], ["O", 0.0074, 0.4128, 0.706], ["O", 0.9972, 0.6557, 0.8386], ["Tm", 0.6849, 0.6471, 0.6767], ["Tm", 0.9247, 0.0599, 0.8724], ["O", 0.8035, 0.0484, 0.7653], ["O", 0.8223, 0.5943, 0.7728], ["Tm", 0.4836, 0.2302, 0.8107], ["O", 0.8389, 0.1397, 0.9051], ["Ba", 0.6514, 0.1491, 0.8662], ["O", 0.4698, 0.272, 0.7643], ["O", 0.7016, 0.9159, 0.861], ["O", 0.5125, 0.8727, 0.7159], ["Tm", 0.3858, 0.893, 0.8086], ["Tm", 0.5041, 0.3178, 0.6807], ["O", 0.5767, 0.2046, 0.7108], ["Tm", 0.8155, 0.5206, 0.872], ["Tm", 0.3582, 0.5606, 0.8103], ["O", 0.5007, 0.0053, 0.9645], ["Tm", 0.163, 0.6239, 0.8679], ["O", 0.5472, 0.498, 0.7142], ["O", 0.6617, 0.832, 0.9626], ["O", 0.8472, 0.6701, 0.6476], ["O", 0.1812, 0.7167, 0.7833], ["Tm", 0.3418, 0.7466, 0.748], ["O", 0.6633, 0.8167, 0.6494], ["O", 0.1407, 0.0003, 0.7814], ["Ba", 0.7094, 0.7844, 0.7473], ["O", 0.3245, 0.6657, 0.9034], ["Tm", 0.1222, 0.1691, 0.8064], ["O", 0.1608, 0.3322, 0.9637], ["O", 0.1852, 0.8568, 0.6497], ["Tm", 0.1903, 0.4823, 0.678], ["Tm", 0.3163, 0.8214, 0.9327], ["O", 0.8359, 0.1721, 0.6471], ["O", 0.8044, 0.126, 0.7072], ["O", 0.3555, 0.0392, 0.8378], ["O", 0.0018, 0.9891, 0.9631], ["O", 0.5075, 0.4899, 0.6495], ["Tm", 0.684, 0.4142, 0.7417], ["O", 0.346, 0.318, 0.8201], ["O", 0.1645, 0.8352, 0.9632], ["O", 0.1506, 0.3293, 0.772], ["O", 0.3311, 0.1656, 0.9636], ["O", 0.7589, 0.4812, 0.697], ["Tm", 0.2997, 0.0682, 0.7451], ["O", 0.0049, 0.4982, 0.9618], ["Tm", 0.8234, 0.9968, 0.6736], ["Tm", 0.8034, 0.3043, 0.68], ["O", 0.5189, 0.5874, 0.8409], ["O", 0.3001, 0.5563, 0.7219], ["O", 0.0055, 0.4905, 0.65], ["O", 0.8187, 0.8106, 0.8063], ["O", 0.8512, 0.8397, 0.6994], ["Tm", 0.9743, 0.3459, 0.9274], ["O", 0.8332, 0.1797, 0.9638], ["O", 0.4813, 0.5269, 0.9017], ["O", 0.4151, 0.9759, 0.7624], ["O", 0.6595, 0.3242, 0.6476], ["Tm", 0.162, 0.1593, 0.9349], ["O", 0.3352, 0.6764, 0.9644], ["O", 0.1709, 0.323, 0.6494], ["O", 0.8148, 0.6676, 0.9019], ["Ba", 0.0078, 0.6722, 0.6921], ["Tm", 0.4969, 0.1829, 0.932], ["Tm", 0.6826, 0.0054, 0.9378], ["O", 0.1625, 0.3321, 0.9072], ["Tm", 0.6297, 0.0767, 0.7419], ["O", 0.8013, 0.3066, 0.7563], ["Tm", 0.1739, 0.0351, 0.6763], ["Tm", 0.7304, 0.9654, 0.8097], ["O", 0.9604, 0.4553, 0.8874], ["Tm", 0.6526, 0.521, 0.9317], ["Tm", 0.3077, 0.3554, 0.868]]}, "structure_after_r2scan": {"lattice_angstrom": [[9.228, 5.328, 0.0], [-9.228, 5.328, 0.0], [0.0, 0.0, 44.778]], "sites_fractional": [["Si", 0.0013, 0.4969, 0.6129], ["Si", 0.1713, 0.8367, 0.6125], ["Si", 0.0008, 0.0001, 0.6109], ["Si", 0.1679, 0.3288, 0.6126], ["Si", 0.3334, 0.6678, 0.6131], ["Si", 0.3363, 0.1656, 0.611], ["Si", 0.5015, 0.4966, 0.6126], ["Si", 0.6648, 0.8273, 0.6122], ["Si", 0.5074, 0.0045, 0.6113], ["Si", 0.6666, 0.3315, 0.6112], ["Si", 0.8385, 0.6659, 0.6114], ["Si", 0.8353, 0.1683, 0.6106], ["C", 0.1672, 0.6669, 0.5991], ["C", 0.3375, 0.0003, 0.5977], ["C", 0.1688, 0.165, 0.5976], ["C", 0.3349, 0.5005, 0.5995], ["C", 0.5007, 0.8322, 0.5987], ["C", 0.5004, 0.3323, 0.5975], ["C", 0.6682, 0.6638, 0.5982], ["C", 0.8319, 0.9974, 0.5983], ["C", 0.6701, 0.1683, 0.5967], ["C", 0.8357, 0.4981, 0.5981], ["C", 0.0038, 0.8346, 0.598], ["C", 0.0037, 0.333, 0.5978], ["Si", 0.1665, 0.6666, 0.5563], ["Si", 0.3339, 0.9999, 0.5557], ["Si", 0.167, 0.1665, 0.5556], ["Si", 0.3335, 0.5003, 0.5565], ["Si", 0.4998, 0.8327, 0.5561], ["Si", 0.4999, 0.3332, 0.5556], ["Si", 0.6666, 0.6659, 0.556], ["Si", 0.8327, 0.9992, 0.5558], ["Si", 0.6672, 0.1671, 0.5553], ["Si", 0.8339, 0.4993, 0.5559], ["Si", 0.001, 0.8336, 0.5558], ["Si", 0.0008, 0.3336, 0.5559], ["C", 0.1667, 0.5, 0.5418], ["C", 0.3333, 0.8333, 0.5418], ["C", 0.1667, 1.0, 0.5418], ["C", 0.3333, 0.3333, 0.5418], ["C", 0.5, 0.6667, 0.5418], ["C", 0.5, 0.1667, 0.5418], ["C", 0.6667, 0.5, 0.5418], ["C", 0.8333, 0.8333, 0.5418], ["C", 0.6667, 1.0, 0.5418], ["C", 0.8333, 0.3333, 0.5418], ["C", 0.0, 0.6667, 0.5418], ["C", 0.0, 0.1667, 0.5418], ["Si", 0.1667, 0.5, 0.4995], ["Si", 0.3333, 0.8333, 0.4995], ["Si", 0.1667, 1.0, 0.4995], ["Si", 0.3333, 0.3333, 0.4995], ["Si", 0.5, 0.6667, 0.4995], ["Si", 0.5, 0.1667, 0.4995], ["Si", 0.6667, 0.5, 0.4995], ["Si", 0.8333, 0.8333, 0.4995], ["Si", 0.6667, 1.0, 0.4995], ["Si", 0.8333, 0.3333, 0.4995], ["Si", 0.0, 0.6667, 0.4995], ["Si", 0.0, 0.1667, 0.4995], ["C", 0.1667, 0.6667, 0.4855], ["C", 0.3333, 0.0, 0.4855], ["C", 0.1667, 0.1667, 0.4855], ["C", 0.3333, 0.5, 0.4855], ["C", 0.5, 0.8333, 0.4855], ["C", 0.5, 0.3333, 0.4855], ["C", 0.6667, 0.6667, 0.4855], ["C", 0.8333, 0.0, 0.4855], ["C", 0.6667, 0.1667, 0.4855], ["C", 0.8333, 0.5, 0.4855], ["C", 0.0, 0.8333, 0.4855], ["C", 0.0, 0.3333, 0.4855], ["Si", 0.1667, 0.6667, 0.4433], ["Si", 0.3333, 0.0, 0.4433], ["Si", 0.1667, 0.1667, 0.4433], ["Si", 0.3333, 0.5, 0.4433], ["Si", 0.5, 0.8333, 0.4433], ["Si", 0.5, 0.3333, 0.4433], ["Si", 0.6667, 0.6667, 0.4433], ["Si", 0.8333, 0.0, 0.4433], ["Si", 0.6667, 0.1667, 0.4433], ["Si", 0.8333, 0.5, 0.4433], ["Si", 0.0, 0.8333, 0.4433], ["Si", 0.0, 0.3333, 0.4433], ["C", 1.0, 0.5, 0.4294], ["C", 0.1667, 0.8333, 0.4294], ["C", 0.0, 0.0, 0.4294], ["C", 0.1667, 0.3333, 0.4294], ["C", 0.3333, 0.6667, 0.4294], ["C", 0.3333, 0.1667, 0.4294], ["C", 0.5, 0.5, 0.4294], ["C", 0.6667, 0.8333, 0.4294], ["C", 0.5, 1.0, 0.4294], ["C", 0.6667, 0.3333, 0.4294], ["C", 0.8333, 0.6667, 0.4294], ["C", 0.8333, 0.1667, 0.4294], ["Si", 1.0, 0.5, 0.3871], ["Si", 0.1667, 0.8333, 0.3871], ["Si", 0.0, 0.0, 0.3871], ["Si", 0.1667, 0.3333, 0.3871], ["Si", 0.3333, 0.6667, 0.3871], ["Si", 0.3333, 0.1667, 0.3871], ["Si", 0.5, 0.5, 0.3871], ["Si", 0.6667, 0.8333, 0.3871], ["Si", 0.5, 1.0, 0.3871], ["Si", 0.6667, 0.3333, 0.3871], ["Si", 0.8333, 0.6667, 0.3871], ["Si", 0.8333, 0.1667, 0.3871], ["C", 0.1667, 0.6667, 0.373], ["C", 0.3333, 0.0, 0.373], ["C", 0.1667, 0.1667, 0.373], ["C", 0.3333, 0.5, 0.373], ["C", 0.5, 0.8333, 0.373], ["C", 0.5, 0.3333, 0.373], ["C", 0.6667, 0.6667, 0.373], ["C", 0.8333, 0.0, 0.373], ["C", 0.6667, 0.1667, 0.373], ["C", 0.8333, 0.5, 0.373], ["C", 0.0, 0.8333, 0.373], ["C", 0.0, 0.3333, 0.373], ["H", 0.1667, 0.6667, 0.3491], ["H", 0.3333, 0.0, 0.3491], ["H", 0.1667, 0.1667, 0.3491], ["H", 0.3333, 0.5, 0.3491], ["H", 0.5, 0.8333, 0.3491], ["H", 0.5, 0.3333, 0.3491], ["H", 0.6667, 0.6667, 0.3491], ["H", 0.8333, 0.0, 0.3491], ["H", 0.6667, 0.1667, 0.3491], ["H", 0.8333, 0.5, 0.3491], ["H", 0.0, 0.8333, 0.3491], ["H", 0.0, 0.3333, 0.3491], ["Si", 0.9992, 0.5011, 0.9981], ["Si", 0.164, 0.8332, 0.0001], ["Si", 0.9968, 0.9967, 0.9996], ["Si", 0.1624, 0.3329, 0.0006], ["Si", 0.3316, 0.669, 0.001], ["Si", 0.3319, 0.167, 0.0005], ["Si", 0.4959, 0.499, 0.0008], ["Si", 0.6641, 0.8307, 0.9991], ["Si", 0.4984, 0.0011, 0.0013], ["Si", 0.6634, 0.3356, 0.9996], ["Si", 0.8297, 0.6646, 0.0003], ["Si", 0.8329, 0.1705, 0.0006], ["C", 0.1642, 0.6671, 0.0138], ["C", 0.3311, 0.0, 0.0141], ["C", 0.164, 0.1658, 0.0136], ["C", 0.3299, 0.5002, 0.0141], ["C", 0.4997, 0.8343, 0.0142], ["C", 0.4972, 0.3334, 0.0144], ["C", 0.6639, 0.6657, 0.014], ["C", 0.8313, 0.0002, 0.0131], ["C", 0.6651, 0.1689, 0.0139], ["C", 0.8323, 0.4994, 0.0134], ["C", 0.9972, 0.8317, 0.014], ["C", 0.9986, 0.3352, 0.0141], ["Si", 0.1657, 0.6664, 0.056], ["Si", 0.3328, 0.9998, 0.0563], ["Si", 0.166, 0.1664, 0.056], ["Si", 0.3326, 0.4999, 0.0563], ["Si", 0.5002, 0.8335, 0.0563], ["Si", 0.4996, 0.3333, 0.0563], ["Si", 0.6662, 0.6666, 0.0561], ["Si", 0.8329, 0.9998, 0.0558], ["Si", 0.6665, 0.1674, 0.0562], ["Si", 0.8333, 0.4996, 0.0558], ["Si", 0.9994, 0.8328, 0.0561], ["Si", 0.9998, 0.3339, 0.0562], ["C", 0.1667, 0.5, 0.0702], ["C", 0.3333, 0.8333, 0.0702], ["C", 0.1667, 1.0, 0.0702], ["C", 0.3333, 0.3333, 0.0702], ["C", 0.5, 0.6667, 0.0702], ["C", 0.5, 0.1667, 0.0702], ["C", 0.6667, 0.5, 0.0702], ["C", 0.8333, 0.8333, 0.0702], ["C", 0.6667, 1.0, 0.0702], ["C", 0.8333, 0.3333, 0.0702], ["C", 0.0, 0.6667, 0.0702], ["C", 0.0, 0.1667, 0.0702], ["Si", 0.1667, 0.5, 0.1125], ["Si", 0.3333, 0.8333, 0.1125], ["Si", 0.1667, 1.0, 0.1125], ["Si", 0.3333, 0.3333, 0.1125], ["Si", 0.5, 0.6667, 0.1125], ["Si", 0.5, 0.1667, 0.1125], ["Si", 0.6667, 0.5, 0.1125], ["Si", 0.8333, 0.8333, 0.1125], ["Si", 0.6667, 1.0, 0.1125], ["Si", 0.8333, 0.3333, 0.1125], ["Si", 0.0, 0.6667, 0.1125], ["Si", 0.0, 0.1667, 0.1125], ["C", 0.1667, 0.6667, 0.1265], ["C", 0.3333, 0.0, 0.1265], ["C", 0.1667, 0.1667, 0.1265], ["C", 0.3333, 0.5, 0.1265], ["C", 0.5, 0.8333, 0.1265], ["C", 0.5, 0.3333, 0.1265], ["C", 0.6667, 0.6667, 0.1265], ["C", 0.8333, 0.0, 0.1265], ["C", 0.6667, 0.1667, 0.1265], ["C", 0.8333, 0.5, 0.1265], ["C", 0.0, 0.8333, 0.1265], ["C", 0.0, 0.3333, 0.1265], ["Si", 0.1667, 0.6667, 0.1687], ["Si", 0.3333, 0.0, 0.1687], ["Si", 0.1667, 0.1667, 0.1687], ["Si", 0.3333, 0.5, 0.1687], ["Si", 0.5, 0.8333, 0.1687], ["Si", 0.5, 0.3333, 0.1687], ["Si", 0.6667, 0.6667, 0.1687], ["Si", 0.8333, 0.0, 0.1687], ["Si", 0.6667, 0.1667, 0.1687], ["Si", 0.8333, 0.5, 0.1687], ["Si", 0.0, 0.8333, 0.1687], ["Si", 0.0, 0.3333, 0.1687], ["C", 1.0, 0.5, 0.1826], ["C", 0.1667, 0.8333, 0.1826], ["C", 0.0, 0.0, 0.1826], ["C", 0.1667, 0.3333, 0.1826], ["C", 0.3333, 0.6667, 0.1826], ["C", 0.3333, 0.1667, 0.1826], ["C", 0.5, 0.5, 0.1826], ["C", 0.6667, 0.8333, 0.1826], ["C", 0.5, 1.0, 0.1826], ["C", 0.6667, 0.3333, 0.1826], ["C", 0.8333, 0.6667, 0.1826], ["C", 0.8333, 0.1667, 0.1826], ["Si", 1.0, 0.5, 0.2249], ["Si", 0.1667, 0.8333, 0.2249], ["Si", 0.0, 0.0, 0.2249], ["Si", 0.1667, 0.3333, 0.2249], ["Si", 0.3333, 0.6667, 0.2249], ["Si", 0.3333, 0.1667, 0.2249], ["Si", 0.5, 0.5, 0.2249], ["Si", 0.6667, 0.8333, 0.2249], ["Si", 0.5, 1.0, 0.2249], ["Si", 0.6667, 0.3333, 0.2249], ["Si", 0.8333, 0.6667, 0.2249], ["Si", 0.8333, 0.1667, 0.2249], ["C", 0.1667, 0.6667, 0.239], ["C", 0.3333, 0.0, 0.239], ["C", 0.1667, 0.1667, 0.239], ["C", 0.3333, 0.5, 0.239], ["C", 0.5, 0.8333, 0.239], ["C", 0.5, 0.3333, 0.239], ["C", 0.6667, 0.6667, 0.239], ["C", 0.8333, 0.0, 0.239], ["C", 0.6667, 0.1667, 0.239], ["C", 0.8333, 0.5, 0.239], ["C", 0.0, 0.8333, 0.239], ["C", 0.0, 0.3333, 0.239], ["H", 0.1667, 0.6667, 0.2629], ["H", 0.3333, 0.0, 0.2629], ["H", 0.1667, 0.1667, 0.2629], ["H", 0.3333, 0.5, 0.2629], ["H", 0.5, 0.8333, 0.2629], ["H", 0.5, 0.3333, 0.2629], ["H", 0.6667, 0.6667, 0.2629], ["H", 0.8333, 0.0, 0.2629], ["H", 0.6667, 0.1667, 0.2629], ["H", 0.8333, 0.5, 0.2629], ["H", 0.0, 0.8333, 0.2629], ["H", 0.0, 0.3333, 0.2629], ["O", 0.6031, 0.0763, 0.8104], ["Tm", 0.9608, 0.2611, 0.7414], ["O", 0.37, 0.7387, 0.8425], ["O", 0.6506, 0.3529, 0.9026], ["O", 0.337, 0.1636, 0.6482], ["O", 0.331, 0.1768, 0.9021], ["O", 0.6793, 0.398, 0.831], ["Tm", 0.6674, 0.5805, 0.809], ["O", 0.5225, 0.0155, 0.6475], ["O", 0.0293, 0.9842, 0.9036], ["O", 0.2746, 0.2028, 0.7101], ["O", 0.9193, 0.1475, 0.8271], ["O", 0.3264, 0.6744, 0.6509], ["O", 0.4755, 0.7692, 0.7838], ["Tm", 0.3912, 0.8709, 0.6773], ["Tm", 0.5164, 0.7191, 0.8739], ["Tm", 0.9864, 0.8042, 0.9323], ["Tm", 0.3329, 0.5127, 0.9356], ["Tm", 0.0086, 0.7682, 0.7959], ["O", 0.1927, 0.4495, 0.8445], ["O", 0.4876, 0.4963, 0.9642], ["O", 0.5029, 0.9959, 0.9093], ["Tm", 0.2091, 0.9955, 0.8744], ["O", 0.0004, 0.0064, 0.6479], ["O", 0.245, 0.9099, 0.708], ["Ba", 0.9292, 0.3956, 0.8084], ["O", 0.1367, 0.1275, 0.8532], ["Tm", 0.3601, 0.4072, 0.7419], ["O", 0.1558, 0.7997, 0.9002], ["O", 0.8238, 0.6614, 0.9637], ["O", 0.65, 0.3393, 0.963], ["O", 0.509, 0.5392, 0.7766], ["O", 0.004, 0.4118, 0.7059], ["O", 0.9989, 0.6576, 0.8388], ["Tm", 0.6867, 0.6447, 0.6766], ["Tm", 0.9268, 0.0643, 0.8728], ["O", 0.8055, 0.0489, 0.7652], ["O", 0.8232, 0.5939, 0.7727], ["Tm", 0.4835, 0.223, 0.8097], ["O", 0.8355, 0.1409, 0.9051], ["Ba", 0.6508, 0.1472, 0.8662], ["O", 0.4677, 0.2681, 0.7633], ["O", 0.7041, 0.9146, 0.8606], ["O", 0.5145, 0.8718, 0.716], ["Tm", 0.3809, 0.8853, 0.8087], ["Tm", 0.4986, 0.313, 0.6801], ["O", 0.5804, 0.205, 0.7101], ["Tm", 0.815, 0.5198, 0.8724], ["Tm", 0.3543, 0.5525, 0.8092], ["O", 0.4997, 0.0044, 0.9641], ["Tm", 0.1632, 0.6214, 0.8684], ["O", 0.5431, 0.4936, 0.7134], ["O", 0.6613, 0.83, 0.9625], ["O", 0.8481, 0.6689, 0.6474], ["O", 0.1774, 0.7166, 0.7829], ["Tm", 0.3362, 0.7453, 0.747], ["O", 0.662, 0.8151, 0.6494], ["O", 0.1385, 0.0015, 0.7812], ["Ba", 0.7055, 0.7823, 0.7471], ["O", 0.3235, 0.6631, 0.9034], ["Tm", 0.1231, 0.1708, 0.8067], ["O", 0.1587, 0.3316, 0.9634], ["O", 0.1854, 0.8543, 0.6496], ["Tm", 0.1856, 0.4784, 0.6769], ["Tm", 0.3157, 0.8192, 0.9332], ["O", 0.8345, 0.1702, 0.647], ["O", 0.807, 0.1271, 0.7075], ["O", 0.3495, 0.0334, 0.8369], ["O", 0.0016, 0.9888, 0.963], ["O", 0.5081, 0.4887, 0.6494], ["Tm", 0.6834, 0.4153, 0.7414], ["O", 0.3488, 0.3149, 0.8198], ["O", 0.1644, 0.835, 0.9632], ["O", 0.1566, 0.3405, 0.7734], ["O", 0.3324, 0.1667, 0.9635], ["O", 0.7586, 0.4827, 0.6967], ["Tm", 0.2951, 0.0634, 0.7449], ["O", 0.0045, 0.4988, 0.9617], ["Tm", 0.822, 0.9952, 0.6736], ["Tm", 0.7996, 0.3009, 0.6799], ["O", 0.5157, 0.5819, 0.8408], ["O", 0.2978, 0.5539, 0.7212], ["O", 0.0047, 0.4875, 0.6497], ["O", 0.8174, 0.8085, 0.8064], ["O", 0.855, 0.84, 0.6995], ["Tm", 0.9739, 0.3444, 0.9281], ["O", 0.8325, 0.1793, 0.9637], ["O", 0.4826, 0.5257, 0.902], ["O", 0.4142, 0.9751, 0.7628], ["O", 0.6569, 0.3224, 0.6474], ["Tm", 0.1626, 0.1587, 0.9352], ["O", 0.3342, 0.6746, 0.9644], ["O", 0.1695, 0.32, 0.649], ["O", 0.8142, 0.6669, 0.9023], ["Ba", 0.0083, 0.6675, 0.6914], ["Tm", 0.4968, 0.1797, 0.9323], ["Tm", 0.6818, 0.0041, 0.9383], ["O", 0.1616, 0.3293, 0.9068], ["Tm", 0.6292, 0.0762, 0.742], ["O", 0.8006, 0.3074, 0.7566], ["Tm", 0.1681, 0.0254, 0.6761], ["Tm", 0.732, 0.9651, 0.8098], ["O", 0.9602, 0.4539, 0.8874], ["Tm", 0.6533, 0.5193, 0.9326], ["Tm", 0.3107, 0.3541, 0.868]]}, "definitions": "The barrier for holes is the channel's valence edge less the insulator's, and that for electrons is the insulator's conduction edge less the channel's. By our own rule, the glass's valence edge passes over one filled level for every 20 anions, which in oxides usually puts it 0.2 to 0.7 eV under the highest, and with nitrogen can put it further. Its conduction edge passes over up to as many empty levels that are spread over fewer than ten atoms.", "run_times": ["r²SCAN and HSE06 on the channel's crystal in our DFT code (8 atoms): 8 s on 16 vCPUs (Intel Xeon).", "melt, quench and vibrations of the glass with PET-MAD, 6 runs (98 atoms): 1,372 to 1,481 s each on 4 vCPUs (AMD EPYC).", "r²SCAN relaxation of the glass in our DFT code, 6 runs (98 atoms): 196 to 450 s each on 16 vCPUs (AMD EPYC).", "levels of the glass in our DFT code, once with HSE06 and twice with dielectric-dependent PBE0, 6 runs (98 atoms): 214 to 361 s each on 16 vCPUs (AMD EPYC).", "melt and quench of the insulator on the channel with PET-MAD, 10 runs (273 atoms): 644 to 1,509 s each on 16 vCPUs (AMD EPYC, Intel Xeon).", "r²SCAN relaxation of the stack in our DFT code, 10 runs (369 atoms): 241 to 536 s each on 16 vCPUs (AMD EPYC)."]}